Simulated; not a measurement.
{"formula": "SrCaNiWO6", "space_group": "Pc", "property": "infrared spectrum", "method": {"name": "r²SCAN+U (U = 2.4 eV on Ni and 3 eV on W), from the harmonic vibrations at Γ and the Born charges, with those charges from Berry phases, and with the electronic permittivity in HSE06", "program": "dft", "known_error": "In our tests of r²SCAN on 200 measured infrared and Raman lines of 41 crystals, half of the frequencies were within 1.6% and nine in ten within 7%, soft ones worst, but no intensity was compared with a measurement; none of those tests was on a magnet."}, "notes": ["By symmetry, the optical modes are 28A′ + 29A″, seen in both Raman and infrared spectra.", "Only a few kinds of bond are examined in naming a mode's motion, so it may also stretch others.", "The lines are at their harmonic, transverse frequencies. Stability away from Γ wasn't calculated. Intensities are areas, averaged over directions and for a mole of the formula as it's written. A relative one has the largest as 100. Brackets give the direction of the field that is absorbed. Only the main shares of the kinetic energy are given.", "The values leave out spin–orbit coupling.", "The remaining notes are on the crystal's structure and ground state.", "In our tests on oxides of divalent Mn or Ni, the gap in r²SCAN with a U was mostly too narrow, by up to 1.8 eV.", "With spin–orbit coupling a gap in r²SCAN+U is usually too narrow, so it needn't be nearer the real one than the gap without.", "r²SCAN+U can choose the wrong magnetic order, or give one to a crystal that really has none."], "caution": "Some of these results are doubtful; see the notes after them.", "structure": {"cell": {"a": 5.502, "b": 5.567, "c": 9.533, "beta": 125.19}, "sites": [["Sr", "2a", 0, 0.2231, 0], ["Ca", "2a", 0.4825, 0.2964, 0.497], ["Ni", "2a", 0.2444, 0.2474, 0.7492], ["W", "2a", 0.7458, 0.2488, 0.2504], ["O", "2a", 0.0674, 0.0519, 0.2906], ["O", "2a", 0.4443, 0.462, 0.2193], ["O", "2a", 0.5091, 0.0318, 0.7074], ["O", "2a", 0.5632, 0.2711, 0.009], ["O", "2a", 0.9023, 0.2364, 0.49], ["O", "2a", 0.9916, 0.4806, 0.7847]], "relaxed_in": "r²SCAN+U (U = 2.4 eV on Ni and 3 eV on W)", "starting_structure": "a calculated one from the Alexandria database"}, "values": {"infrared_active_lines": 57, "strongest_line_cm-1": 594, "its_intensity_km_per_mol": 1239, "total_intensity_km_per_mol": 10192, "highest_polar_longitudinal_frequency_cm-1": 837, "lines": [{"frequency_cm-1": 85, "symmetry": "A″ (∥ b)", "relative_intensity": 0, "raman_active": true, "kinetic_energy": "W 46%, Sr 28%, O 16%"}, {"frequency_cm-1": 91, "symmetry": "A′ (⊥ b)", "relative_intensity": 0, "raman_active": true, "kinetic_energy": "Sr 46%, W 43%"}, {"frequency_cm-1": 116, "symmetry": "A′ (⊥ b)", "relative_intensity": 3, "raman_active": true, "kinetic_energy": "O 65%, Ca 18%"}, {"frequency_cm-1": 117, "symmetry": "A″ (∥ b)", "relative_intensity": 0, "raman_active": true, "kinetic_energy": "Sr 63%, Ca 19%"}, {"frequency_cm-1": 129, "symmetry": "A′ (⊥ b)", "relative_intensity": 0, "raman_active": true, "kinetic_energy": "Sr 36%, O 25%"}, {"frequency_cm-1": 136, "symmetry": "A″ (∥ b)", "relative_intensity": 0, "raman_active": true, "kinetic_energy": "Sr 43%, W 23%"}, {"frequency_cm-1": 142, "symmetry": "A″ (∥ b)", "relative_intensity": 2, "raman_active": true, "kinetic_energy": "W 49%, O 29%"}, {"frequency_cm-1": 151, "symmetry": "A″ (∥ b)", "relative_intensity": 3, "raman_active": true, "kinetic_energy": "O 42%, Sr 27%"}, {"frequency_cm-1": 154, "symmetry": "A′ (⊥ b)", "relative_intensity": 11, "raman_active": true, "kinetic_energy": "Ca 63%, O 20%, Ni 15%"}, {"frequency_cm-1": 159, "symmetry": "A′ (⊥ b)", "relative_intensity": 13, "raman_active": true, "kinetic_energy": "Sr 52%, Ca 16%, W 16%"}, {"frequency_cm-1": 165, "symmetry": "A″ (∥ b)", "relative_intensity": 0, "raman_active": true, "kinetic_energy": "O 64%"}, {"frequency_cm-1": 166, "symmetry": "A′ (⊥ b)", "relative_intensity": 4, "raman_active": true, "kinetic_energy": "Ca 58%, Sr 27%"}, {"frequency_cm-1": 168, "symmetry": "A″ (∥ b)", "relative_intensity": 0, "raman_active": true, "kinetic_energy": "Sr 29%, Ni 25%, O 24%"}, {"frequency_cm-1": 171, "symmetry": "A′ (⊥ b)", "relative_intensity": 8, "raman_active": true, "kinetic_energy": "Sr 65%"}, {"frequency_cm-1": 171, "symmetry": "A″ (∥ b)", "relative_intensity": 2, "raman_active": true, "kinetic_energy": "O 51%, Sr 25%, Ca 17%"}, {"frequency_cm-1": 188, "symmetry": "A″ (∥ b)", "relative_intensity": 9, "raman_active": true, "kinetic_energy": "Ca 71%"}, {"frequency_cm-1": 212, "symmetry": "A″ (∥ b)", "relative_intensity": 6, "raman_active": true, "kinetic_energy": "Ni 61%, O 20%"}, {"frequency_cm-1": 216, "symmetry": "A′ (⊥ b)", "relative_intensity": 4, "raman_active": true, "kinetic_energy": "Ca 54%, O 25%"}, {"frequency_cm-1": 216, "symmetry": "A″ (∥ b)", "relative_intensity": 0, "raman_active": true, "kinetic_energy": "Ca 55%, Ni 22%"}, {"frequency_cm-1": 229, "symmetry": "A′ (⊥ b)", "relative_intensity": 0, "raman_active": true, "kinetic_energy": "Ni 40%, O 29%, Ca 20%"}, {"frequency_cm-1": 237, "symmetry": "A′ (⊥ b)", "relative_intensity": 23, "raman_active": true, "kinetic_energy": "Ni 67%, O 22%"}, {"frequency_cm-1": 242, "symmetry": "A′ (⊥ b)", "relative_intensity": 8, "raman_active": true, "kinetic_energy": "O 77%"}, {"frequency_cm-1": 243, "symmetry": "A″ (∥ b)", "relative_intensity": 2, "raman_active": true, "kinetic_energy": "Ni 62%, O 22%"}, {"frequency_cm-1": 245, "symmetry": "A″ (∥ b)", "relative_intensity": 24, "raman_active": true, "kinetic_energy": "Ni 55%, O 27%"}, {"frequency_cm-1": 248, "symmetry": "A′ (⊥ b)", "relative_intensity": 27, "raman_active": true, "kinetic_energy": "Ni 73%, O 17%"}, {"frequency_cm-1": 270, "symmetry": "A″ (∥ b)", "relative_intensity": 0, "raman_active": true, "kinetic_energy": "O 85%"}, {"frequency_cm-1": 272, "symmetry": "A′ (⊥ b)", "relative_intensity": 3, "raman_active": true, "kinetic_energy": "O 90%"}, {"frequency_cm-1": 285, "symmetry": "A″ (∥ b)", "relative_intensity": 2, "raman_active": true, "kinetic_energy": "O 80%"}, {"frequency_cm-1": 287, "symmetry": "A″ (∥ b)", "relative_intensity": 0, "raman_active": true, "kinetic_energy": "O 77%, Ca 15%"}, {"frequency_cm-1": 291, "symmetry": "A′ (⊥ b)", "relative_intensity": 27, "raman_active": true, "kinetic_energy": "O 71%, W 21%"}, {"frequency_cm-1": 297, "symmetry": "A′ (⊥ b)", "relative_intensity": 7, "raman_active": true, "kinetic_energy": "O 79%"}, {"frequency_cm-1": 312, "symmetry": "A″ (∥ b)", "relative_intensity": 85, "raman_active": true, "kinetic_energy": "O 70%, W 24%"}, {"frequency_cm-1": 317, "symmetry": "A′ (⊥ b)", "relative_intensity": 50, "raman_active": true, "kinetic_energy": "O 70%, W 17%"}, {"frequency_cm-1": 329, "symmetry": "A″ (∥ b)", "relative_intensity": 25, "raman_active": true, "kinetic_energy": "O 84%"}, {"frequency_cm-1": 336, "symmetry": "A′ (⊥ b)", "relative_intensity": 61, "raman_active": true, "kinetic_energy": "O 86%"}, {"frequency_cm-1": 344, "symmetry": "A′ (⊥ b)", "relative_intensity": 93, "raman_active": true, "kinetic_energy": "O 84%"}, {"frequency_cm-1": 396, "symmetry": "A′ (⊥ b)", "relative_intensity": 0, "raman_active": true, "kinetic_energy": "O 93%"}, {"frequency_cm-1": 399, "symmetry": "A″ (∥ b)", "relative_intensity": 5, "raman_active": true, "kinetic_energy": "O 82%"}, {"frequency_cm-1": 403, "symmetry": "A′ (⊥ b)", "relative_intensity": 1, "raman_active": true, "kinetic_energy": "O 85%"}, {"frequency_cm-1": 419, "symmetry": "A″ (∥ b)", "relative_intensity": 0, "raman_active": true, "kinetic_energy": "O 96%"}, {"frequency_cm-1": 449, "symmetry": "A″ (∥ b)", "relative_intensity": 0, "raman_active": true, "kinetic_energy": "O 95%"}, {"frequency_cm-1": 459, "symmetry": "A′ (⊥ b)", "relative_intensity": 2, "raman_active": true, "kinetic_energy": "O 100%"}, {"frequency_cm-1": 463, "symmetry": "A″ (∥ b)", "relative_intensity": 0, "raman_active": true, "kinetic_energy": "O 92%"}, {"frequency_cm-1": 465, "symmetry": "A′ (⊥ b)", "relative_intensity": 2, "raman_active": true, "kinetic_energy": "O 100%"}, {"frequency_cm-1": 486, "symmetry": "A″ (∥ b)", "relative_intensity": 0, "raman_active": true, "kinetic_energy": "O 99%"}, {"frequency_cm-1": 588, "symmetry": "A′ (⊥ b)", "relative_intensity": 4, "raman_active": true, "kinetic_energy": "O 95%", "motion": "stretches W–O"}, {"frequency_cm-1": 594, "symmetry": "A″ (∥ b)", "relative_intensity": 100, "raman_active": true, "kinetic_energy": "O 97%", "motion": "stretches W–O"}, {"frequency_cm-1": 596, "symmetry": "A″ (∥ b)", "relative_intensity": 5, "raman_active": true, "kinetic_energy": "O 98%", "motion": "stretches W–O"}, {"frequency_cm-1": 598, "symmetry": "A′ (⊥ b)", "relative_intensity": 21, "raman_active": true, "kinetic_energy": "O 99%", "motion": "stretches W–O"}, {"frequency_cm-1": 602, "symmetry": "A′ (⊥ b)", "relative_intensity": 48, "raman_active": true, "kinetic_energy": "O 98%", "motion": "stretches W–O"}, {"frequency_cm-1": 612, "symmetry": "A″ (∥ b)", "relative_intensity": 0, "raman_active": true, "kinetic_energy": "O 97%", "motion": "stretches W–O"}, {"frequency_cm-1": 614, "symmetry": "A′ (⊥ b)", "relative_intensity": 63, "raman_active": true, "kinetic_energy": "O 98%", "motion": "stretches W–O"}, {"frequency_cm-1": 616, "symmetry": "A′ (⊥ b)", "relative_intensity": 63, "raman_active": true, "kinetic_energy": "O 98%", "motion": "stretches W–O"}, {"frequency_cm-1": 620, "symmetry": "A″ (∥ b)", "relative_intensity": 0, "raman_active": true, "kinetic_energy": "O 93%", "motion": "stretches W–O"}, {"frequency_cm-1": 746, "symmetry": "A″ (∥ b)", "relative_intensity": 0, "raman_active": true, "kinetic_energy": "O 99%", "motion": "stretches W–O"}, {"frequency_cm-1": 818, "symmetry": "A″ (∥ b)", "relative_intensity": 0, "raman_active": true, "kinetic_energy": "O 100%", "motion": "stretches W–O"}, {"frequency_cm-1": 836, "symmetry": "A′ (⊥ b)", "relative_intensity": 0, "raman_active": true, "kinetic_energy": "O 100%", "motion": "stretches W–O"}]}, "ground_state": {"method": "r²SCAN+U", "program": "dft", "energy_above_hull_meV_per_atom": 12, "magnetic_order": "antiferromagnetic"}, "notes_on_the_results": {"notes": ["Those differ slightly, which adds to the error of any difference between the runs, and can by itself fail a check.", "The field's k-mesh was a little too coarse. So HSE06's response is corrected by half of the change that PBEsol+U shows from that mesh to a converged one, since HSE06's electronic permittivity changed by about that share in our tests. Uncorrected, the mean electronic permittivity is 4.34. In our tests HSE06's electronic permittivity was 5% below the measured one in MnO, and 7 to 25% below PBEsol+U's in four oxides.", "The second strongest line, at 344 cm⁻¹, is 93% as strong as the strongest, so a small error could make them change places.", "The Born charges, as means over directions and each element's atoms, are 2.53 for Sr, 2.51 for Ca, 2.56 for Ni, 7.39 for W and −2.50 for O. A line's dipole needn't follow from the mean Born charges, since their principal values run from −4.22 to −1.59 for O.", "The remaining notes are on the crystal's structure and ground state.", "The ground state's band edges weren't searched for again with spin–orbit coupling, so its gap with that may be too wide."]}, "run_times": {"this_property": ["r²SCAN+U finite-difference Γ-point phonons with their ground state (40 atoms, 16 k-points, spin-polarised): 32 min on 16 vCPUs (Intel Xeon).", "r²SCAN+U single point with Berry-phase polarisation, 61 runs (40 atoms, 36 k-points, spin-polarised): 41 s to 3.3 min each on 16 vCPUs, summing to 96 min.", "HSE06 single point (40 atoms, 9 k-points, spin-polarised): 2.0 min on 16 vCPUs (Intel Xeon).", "HSE06 DFPT permittivity and Born charges with their ground state (40 atoms, 9 k-points, spin-polarised): 46 min on 32 vCPUs (Intel Xeon).", "PBEsol+U single point (40 atoms, 16 k-points, spin-polarised): 42 s on 4 vCPUs (Intel Xeon).", "PBEsol+U single point (40 atoms, 80 k-points, spin-polarised): 71 s on 16 vCPUs (Intel Xeon).", "PBEsol+U single point with band energies, 2 runs (40 atoms, 80 k-points, spin-polarised): 2.5 min (bands at 31 k-points) and 3.8 min (bands at 73 k-points) on 16 vCPUs (Intel Xeon).", "PBEsol+U DFPT permittivity and Born charges with their ground state (40 atoms, 9 k-points, spin-polarised): 4.3 min on 16 vCPUs (Intel Xeon).", "PBEsol+U DFPT permittivity and Born charges with their ground state (40 atoms, 16 k-points, further k-points of its own for the field's response, spin-polarised): 2.0 min on 16 vCPUs (Intel Xeon).", "Together these used 63 vCPU-hours."]}}